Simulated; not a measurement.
{"formula": "K3Re2OBr10", "space_group": "I422", "property": "altermagnetism and spin splitting", "method": {"name": "r²SCAN+rVV10", "program": "dft", "known_error": "Its classing of a given order agreed with a second analysis for all 137 antiferromagnets in our tests, so it is as sure as the calculated order and structure."}, "notes": ["These values belong to the calculated collinear order, which may well not be the real one, and another order would have others.", "In the calculated order, spins are opposed in all of the Re–Re pairs at 7.13 Å and in none at 10.08 Å. The real crystal's pattern can be another.", "The values leave out spin–orbit coupling.", "The remaining notes are on the crystal's structure and ground state.", "Without a U, the gap in r²SCAN+rVV10 of a compound with moments on an open d shell can be several times too narrow.", "The magnetic orders were compared without spin–orbit coupling, which is strong on Re, and can change which is lowest.", "r²SCAN+rVV10 can choose the wrong magnetic order, or give one to a crystal that really has none."], "caution": "The crystal's structure or ground state is in some doubt; see the notes after the results.", "structure": {"cell": {"a": 7.127, "c": 18.44}, "sites": [["K", "2a", 0, 0, 0], ["K", "4d", 0, 0.5, 0.25], ["Re", "4e", 0, 0, 0.4015], ["O", "2b", 0, 0, 0.5], ["Br", "4e", 0, 0, 0.2621], ["Br", "16k", 0.1822, 0.3005, 0.396]], "relaxed_in": "r²SCAN+rVV10", "starting_structure": "a calculated one, made by putting other elements into a structure from the Materials Project or the Crystallography Open Database and relaxing it with the learned potential PET-OMat"}, "values": {"is_altermagnet": false, "largest_spin_moment_within_a_sphere_μB": 0.74}, "ground_state": {"method": "r²SCAN+rVV10", "program": "dft", "energy_above_hull_meV_per_atom": 42, "magnetic_order": "antiferromagnetic", "kind_of_order_is_decided_in_this_method": false}, "notes_on_the_results": {"notes": ["It isn't an altermagnet, since a translation takes one spin's atoms to the other's, which makes the two spins' bands the same at every k-point. None of the orders that were searched is one.", "The remaining notes are on the crystal's structure and ground state.", "The crystal's relaxation began in space group I4/mmm with 16 atoms in the primitive cell, and didn't keep that symmetry.", "The magnetic order is undecided, since the states that were compared may fill their orbitals differently.", "Against the structure on which the magnetic orders were first compared, the lowest one's relaxation strains the crystal by up to 4.0% and shifts atoms by up to 0.63 Å."]}}